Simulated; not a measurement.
{"formula": "YCoZnGe2", "space_group": "Pmma", "property": "band gap", "method": {"name": "HSE06, without phonons or spin–orbit coupling", "program": "dft", "known_error": "In our tests HSE06 closed several narrow gaps, of up to 0.3 eV, and an optical one of 0.75 eV. A zero can also be false where the real crystal has a lower symmetry."}, "notes": ["The remaining notes are on the crystal's structure and ground state.", "r²SCAN puts the magnetic metals Cr, Fe and Co too low in energy beside many of their compounds, so one that has been made can seem unstable, most of all where that element is among its competing phases.", "r²SCAN can give a metal moments that are too large, or that the real one lacks, and can choose the wrong order."], "values": {"band_gap_eV": 0.0}, "structure": {"cell": {"a": 5.515, "b": 5.484, "c": 5.625}, "sites": [["Y", "2e", 0.25, 0, 0.2245], ["Co", "2b", 0, 0.5, 0], ["Zn", "2f", 0.25, 0.5, 0.3692], ["Ge", "4k", 0.25, 0.2425, 0.7452]], "relaxed_in": "r²SCAN", "starting_structure": "a calculated one from the Alexandria database"}, "ground_state": {"method": "r²SCAN", "program": "dft", "energy_above_hull_meV_per_atom": 121, "band_gap_eV": 0.0, "magnetic_order": "antiferromagnetic"}, "run_times": {"this_property": ["HSE06 single point with band energies (20 atoms, 54 k-points, bands at 14 k-points, spin-polarised): 2.6 min on 32 vCPUs (Intel Xeon).", "HSE06 single point (20 atoms, 54 k-points, spin-polarised): 4.3 min on 16 vCPUs (Intel Xeon).", "Together these used 2.5 vCPU-hours."]}}